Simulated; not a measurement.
{"formula": "BaNd2S4", "space_group": "Pnma", "property": "electric field gradients and quadrupole couplings", "method": {"name": "r²SCAN+rVV10", "program": "our DFT code", "known_error": "In our tests on 74 crystals, 83 quadrupole couplings of various elements lay typically 10% from the measured ones, and within 25% four times in five, though small ones can be far off."}, "notes": ["The gradients are for atoms at rest. Vzz is the tensor's principal value of largest size. A coupling is the size of eQVzz/h, for the isotope's tabulated quadrupole moment Q (Stone, IAEA, INDC(NDS)-0833, 2021). A site's number counts its element's sites in the structure's order.", "Any hyperfine field from the 4f moments of Nd is left out.", "The remaining notes are on the crystal's structure and ground state.", "Nd is calculated as trivalent, with its 4f electrons held in the core, so their moment and levels are left out. Its PAW file is pslibrary's, regenerated with an added f projector that was set by agreement with VASP.", "The gap in r²SCAN+rVV10 is typically 20 to 30% too narrow, by our tests."], "caution": "Some of these results are doubtful; see the notes after them.", "structure": {"cell": {"a": 11.938, "b": 4.215, "c": 14.871}, "sites": [["Ba", "4c", 0.2596, 0.25, 0.1575], ["Nd", "4c", 0.0646, 0.25, 0.8911], ["Nd", "4c", 0.0999, 0.25, 0.3997], ["S", "4c", 0.0633, 0.25, 0.5849], ["S", "4c", 0.2776, 0.25, 0.817], ["S", "4c", 0.3544, 0.25, 0.5112], ["S", "4c", 0.4994, 0.25, 0.281]], "relaxed_in": "r²SCAN+rVV10", "starting_structure": "a calculated one from the Materials Project"}, "values": {"sites": {"Ba": {"Vzz_1e21_V_per_m2": -4.19, "asymmetry": 0.61, "isotope": "137Ba", "quadrupole_coupling_size_MHz": 23.9, "highest_NQR_line_MHz": 12.7}, "Nd1": {"Vzz_1e21_V_per_m2": null}, "Nd2": {"Vzz_1e21_V_per_m2": null}, "S1": {"Vzz_1e21_V_per_m2": -2.03, "asymmetry": 0.94, "Vzz_axis": "along c (towards a neighbouring Nd)", "isotope": "33S", "quadrupole_coupling_size_MHz": 3.41, "highest_NQR_line_MHz": 1.94}, "S2": {"Vzz_1e21_V_per_m2": -2.33, "asymmetry": 0.04, "Vzz_axis": "towards a neighbouring Nd", "isotope": "33S", "quadrupole_coupling_size_MHz": 3.92, "highest_NQR_line_MHz": 1.96}, "S3": {"Vzz_1e21_V_per_m2": -0.84, "asymmetry": 0.71, "Vzz_axis": "at 81° to its shortest bond (to Nd)", "isotope": "33S", "quadrupole_coupling_size_MHz": 1.41, "highest_NQR_line_MHz": 0.761}, "S4": {"Vzz_1e21_V_per_m2": -2.5, "asymmetry": 0.44, "Vzz_axis": "along b", "isotope": "33S", "quadrupole_coupling_size_MHz": 4.2, "highest_NQR_line_MHz": 2.16}}}, "ground_state": {"method": "r²SCAN+rVV10", "program": "our DFT code", "energy_above_hull_meV_per_atom": 0, "magnetic_order_without_4f_moments": "none"}, "notes_on_the_results": {"notes": ["In 10²¹ V/m², Vzz comes out as +2.88 (asymmetry 0.68) at Nd1 and +10.9 (asymmetry 0.73) at Nd2. That isn't given as a value, since the 4f electrons are frozen as a round shell, which leaves out their own gradient.", "By Löwdin's projections, S1's p orbital along the axis of Vzz holds 1.61 electrons, and the two across it 1.59 each on average; S2's p orbital along the axis of Vzz holds 1.62 electrons, and the two across it 1.59 each on average; S4's p orbital along the axis of Vzz holds 1.63 electrons, and the two across it 1.59 each on average. These counts move charge from anions to cations, so they compare only between sites with like neighbours, and to about 0.03 electron. In our tests an imbalance of under 0.2 electron followed the gradient poorly.", "Where the asymmetry is near 1, Vzz's sign and axis say little.", "The remaining notes are on the crystal's structure and ground state.", "Learned potentials relaxed some other structures of this formula and put them higher, and DFT didn't calculate them, so one may still be lower."]}, "run_times": {"this_property": ["Our DFT code, r²SCAN+rVV10 single point with electric field gradients (28 atoms, 60 k-points): 26 s on 16 vCPUs (AMD EPYC).", "Our DFT code, r²SCAN+rVV10 single point (28 atoms, 60 k-points): 31 s on 16 vCPUs (AMD EPYC).", "Together these used 15 vCPU-minutes."]}}